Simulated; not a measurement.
{"formula": "NaTaSb2O8", "space_group": "Cmmm", "property": "refractive index and optical absorption", "method": {"name": "r²SCAN by independent particles, moved to HSE06's gap, without excitons, local fields, phonons or spin–orbit coupling", "program": "dft", "known_error": "In our tests on 54 crystals with direct gaps over 1.2 eV, it missed the refractive index measured below the gap by 3% on average, while Abbe numbers were about a quarter too high, and absorption near the edge was often only half the measured."}, "notes": ["If p, d or f levels of Sb form a band edge, spin–orbit coupling mixes them, which can brighten a weak or forbidden transition, though not one that parity forbids, and can shrink the spread between polarisations.", "The onsets share the error of HSE06's gap. In our tests on 25 oxides of early transition metals to which it gave 2 to 4 eV, HSE06 missed the measured gap, mostly an edge of absorption, by 0.4 eV on average, and was usually too wide.", "The remaining notes are on the crystal's structure and ground state.", "The gap in r²SCAN is typically 20 to 30% too narrow, by our tests."], "values": {"refractive_index_at_long_wavelengths": 1.99, "electronic_permittivity": 3.96, "refractive_index_at_589_nm": 2.04, "refractive_index_at_589_nm_by_polarisation": {"along a": 2.11, "along b": 1.93, "along c": 2.07}, "birefringence_at_long_wavelengths": 0.163, "birefringence_at_589_nm": 0.181, "abbe_number": 30, "onset_of_direct_absorption_at_1_per_μm_eV": 4.1, "onset_above_band_gap_eV": 0.66, "onset_of_direct_absorption_at_10_per_μm_eV": 5.05, "direct_absorption_at_589_nm_per_μm": 0, "efficiency_of_an_ideal_solar_cell_0.5_μm_thick_by_direct_absorption_percent": 0.1}, "structure": {"cell": {"a": 6.619, "b": 6.88, "c": 6.255}, "sites": [["Na", "2a", 0, 0, 0], ["Ta", "2d", 0, 0, 0.5], ["Sb", "4l", 0, 0.5, 0.2447], ["O", "4i", 0, 0.3176, 0], ["O", "4j", 0, 0.3044, 0.5], ["O", "8o", 0.2069, 0, 0.2799]], "relaxed_in": "r²SCAN", "starting_structure": "a calculated one from the Alexandria database"}, "ground_state": {"method": "r²SCAN", "program": "dft", "energy_above_hull_meV_per_atom": 38, "magnetic_order": "none"}, "notes_on_the_results": {"notes": ["Every transition is moved up by 1.05 eV, which makes the least direct gap 3.44 eV, as in HSE06. That is also its band gap.", "The transition across r²SCAN's least direct gap, at Γ, is forbidden or nearly so: its Kane energy 2|p|²/m is under 0.01 eV. The first transition at that point whose mean Kane energy is 1 eV or more lies 0.77 eV higher.", "Direct absorption that is under 1 per μm, but can still matter in a thick piece, begins at the least direct gap of 3.44 eV.", "Some polarisation reaches 1 per μm at 3.95 eV, and at 4.32 eV all of them do, a spread of 0.36 eV. By axis, it is first reached at 4.16 eV along a, 3.95 eV along b and 4.32 eV along c.", "Up to 10 eV, the mean ε₂, smoothed by 0.1 eV, has a peak of 5.8 at 7.2 eV."]}, "run_times": {"this_property": ["HSE06 single point with band energies (12 atoms, 64 k-points, bands at 3 k-points): 14 s on 16 vCPUs (Intel Xeon).", "r²SCAN single point with independent-particle optics (12 atoms, 108 k-points, 88 bands, k·p interpolation between the k-points): 66 s on 4 vCPUs (Intel Xeon).", "r²SCAN single point with independent-particle optics (12 atoms, 108 k-points, 1 k-point for the optics, 22 empty bands): 8 s on 4 vCPUs (Intel Xeon).", "Together these used 8.7 vCPU-minutes."]}}